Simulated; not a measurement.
{"material": "amorphous Al₀.₈Si₀.₂O₀.₃₆N₀.₈₃ on GaN", "family": "amorphous insulators on GaN and silicon carbide", "design": {"channel": "GaN", "host": "Al", "guest": "Si", "share": 0.2, "nitrogen": 0.7}, "what": "one periodic stack of amorphous Al₀.₈Si₀.₂O₀.₃₆N₀.₈₃ and GaN(0001), with two interfaces", "formula": "Al53Ga120H18N179O26Si13", "method": "Quenched from the melt with the learned potential PET-MAD, and partly relaxed in r²SCAN with the channel's inner planes held. The barriers use this stack's line-up, HSE06 edges for the channel, and dielectric-dependent PBE0 edges for the vibrating glass. The channel is two mirrored halves, whose backs are capped with hydrogen and face each other across a gap.", "check_against_measurements": {"summary": "Barriers for holes were compared with 18 photoemission values from three groups, mostly of simple oxides on GaN. A change of insulator within one group's values was 0.63 eV off, against 1.03 eV for predicting no change, but among the metal oxides alone it was hardly better than predicting no change. Barriers for electrons failed the same check (1.6 eV off, no better than no change), and oxynitrides, the interface's own dipole and the other properties are unchecked.", "properties": {"barrier for holes": {"bar": "missed, with an error in a change of 0.63 eV, where 0.5 was allowed and predicting no change gives 1.03", "least_change_taken_as_resolved": "0.65 eV"}}, "failed": {"barrier for electrons": "an error in a change of 1.63 eV, against a bar of 0.50 and 1.60 for predicting no change"}}, "known_limit": "Against 12 measured cases on GaN and SiC, ten of this method's conduction edges were within about 0.8 eV, as often high as low. MgO's was about 3 eV too low, and that of an oxide of Al and Ti 1.5 eV too high. So a change in the barrier for electrons between insulators was no better than predicting none.", "caveats": ["By our own rule, a cell is partly crystallised if its cations' strongest Bragg peak is over half a perfect crystal's. Glassy ones have 0.15 to 0.4 of it, and some lie between.", "The hybrid's gaps of these glasses can miss those of real films by about 2 eV either way. Silica's is 9.9 eV against a measured 8.9 (Afanas'ev and Stesmans, 2000), and MgO's barriers on GaN are 2.3 eV for holes and 0.1 for electrons, against a measured 1.2 and 2.8 (Supardan and colleagues, 2019)."], "quench_ps": 13.8, "partly_crystallised": false, "strongest_bragg_peak_of_the_cations": 0.268, "barriers_ev": {"electrons": 1.417, "holes": -0.009}, "r2scan_gap_at_one_k_point_ev": 0.045, "largest_force_left_ev_angstrom": 0.056, "structure_from_learned_potential": {"lattice_angstrom": [[9.567, 5.524, 0.0], [-9.567, 5.524, 0.0], [0.0, 0.0, 48.078]], "sites_fractional": [["Ga", 0.9954, 0.4971, 0.5823], ["Ga", 0.1649, 0.8286, 0.5834], ["Ga", 0.001, 0.0001, 0.5836], ["Ga", 0.1654, 0.3361, 0.583], ["Ga", 0.3385, 0.6703, 0.5843], ["Ga", 0.3267, 0.1594, 0.5886], ["Ga", 0.5004, 0.4975, 0.5756], ["Ga", 0.6669, 0.8331, 0.5818], ["Ga", 0.4954, 0.9991, 0.5828], ["Ga", 0.6582, 0.3303, 0.5845], ["Ga", 0.8377, 0.6634, 0.5815], ["Ga", 0.8287, 0.1647, 0.584], ["N", 0.1673, 0.6595, 0.5699], ["N", 0.3289, 0.9993, 0.5704], ["N", 0.1681, 0.1689, 0.5721], ["N", 0.3338, 0.5013, 0.5712], ["N", 0.5004, 0.8343, 0.5694], ["N", 0.491, 0.3259, 0.5708], ["N", 0.668, 0.6646, 0.5694], ["N", 0.8358, 0.0022, 0.5703], ["N", 0.6645, 0.1665, 0.5705], ["N", 0.8266, 0.4924, 0.5692], ["N", 0.0014, 0.8359, 0.5697], ["N", 0.9965, 0.3303, 0.5706], ["Ga", 0.1668, 0.666, 0.5294], ["Ga", 0.3326, 0.0001, 0.5299], ["Ga", 0.1679, 0.1665, 0.5303], ["Ga", 0.3315, 0.5007, 0.5286], ["Ga", 0.4997, 0.8339, 0.5291], ["Ga", 0.4987, 0.3294, 0.529], ["Ga", 0.6688, 0.6683, 0.5281], ["Ga", 0.8346, 0.0012, 0.5294], ["Ga", 0.6666, 0.1665, 0.5296], ["Ga", 0.8322, 0.4985, 0.529], ["Ga", 0.0012, 0.8346, 0.5292], ["Ga", 0.9988, 0.3327, 0.5294], ["N", 0.0, 0.5, 0.5163], ["N", 0.1667, 0.8333, 0.5163], ["N", 0.0, 0.0, 0.5163], ["N", 0.1667, 0.3333, 0.5163], ["N", 0.3333, 0.6667, 0.5163], ["N", 0.3333, 0.1667, 0.5163], ["N", 0.5, 0.5, 0.5163], ["N", 0.6667, 0.8333, 0.5163], ["N", 0.5, 0.0, 0.5163], ["N", 0.6667, 0.3333, 0.5163], ["N", 0.8333, 0.6667, 0.5163], ["N", 0.8333, 0.1667, 0.5163], ["Ga", 0.0, 0.5, 0.4755], ["Ga", 0.1667, 0.8333, 0.4755], ["Ga", 0.0, 0.0, 0.4755], ["Ga", 0.1667, 0.3333, 0.4755], ["Ga", 0.3333, 0.6667, 0.4755], ["Ga", 0.3333, 0.1667, 0.4755], ["Ga", 0.5, 0.5, 0.4755], ["Ga", 0.6667, 0.8333, 0.4755], ["Ga", 0.5, 0.0, 0.4755], ["Ga", 0.6667, 0.3333, 0.4755], ["Ga", 0.8333, 0.6667, 0.4755], ["Ga", 0.8333, 0.1667, 0.4755], ["N", 0.1667, 0.6667, 0.4622], ["N", 0.3333, 1.0, 0.4622], ["N", 0.1667, 0.1667, 0.4622], ["N", 0.3333, 0.5, 0.4622], ["N", 0.5, 0.8333, 0.4622], ["N", 0.5, 0.3333, 0.4622], ["N", 0.6667, 0.6667, 0.4622], ["N", 0.8333, 1.0, 0.4622], ["N", 0.6667, 0.1667, 0.4622], ["N", 0.8333, 0.5, 0.4622], ["N", 0.0, 0.8333, 0.4622], ["N", 1.0, 0.3333, 0.4622], ["Ga", 0.1667, 0.6667, 0.4215], ["Ga", 0.3333, 1.0, 0.4215], ["Ga", 0.1667, 0.1667, 0.4215], ["Ga", 0.3333, 0.5, 0.4215], ["Ga", 0.5, 0.8333, 0.4215], ["Ga", 0.5, 0.3333, 0.4215], ["Ga", 0.6667, 0.6667, 0.4215], ["Ga", 0.8333, 1.0, 0.4215], ["Ga", 0.6667, 0.1667, 0.4215], ["Ga", 0.8333, 0.5, 0.4215], ["Ga", 0.0, 0.8333, 0.4215], ["Ga", 1.0, 0.3333, 0.4215], ["N", 0.0, 0.5, 0.4082], ["N", 0.1667, 0.8333, 0.4082], ["N", 0.0, 0.0, 0.4082], ["N", 0.1667, 0.3333, 0.4082], ["N", 0.3333, 0.6667, 0.4082], ["N", 0.3333, 0.1667, 0.4082], ["N", 0.5, 0.5, 0.4082], ["N", 0.6667, 0.8333, 0.4082], ["N", 0.5, 0.0, 0.4082], ["N", 0.6667, 0.3333, 0.4082], ["N", 0.8333, 0.6667, 0.4082], ["N", 0.8333, 0.1667, 0.4082], ["Ga", 0.0, 0.5, 0.3675], ["Ga", 0.1667, 0.8333, 0.3675], ["Ga", 0.0, 0.0, 0.3675], ["Ga", 0.1667, 0.3333, 0.3675], ["Ga", 0.3333, 0.6667, 0.3675], ["Ga", 0.3333, 0.1667, 0.3675], ["Ga", 0.5, 0.5, 0.3675], ["Ga", 0.6667, 0.8333, 0.3675], ["Ga", 0.5, 0.0, 0.3675], ["Ga", 0.6667, 0.3333, 0.3675], ["Ga", 0.8333, 0.6667, 0.3675], ["Ga", 0.8333, 0.1667, 0.3675], ["N", 0.1667, 0.6667, 0.3542], ["N", 0.3333, 1.0, 0.3542], ["N", 0.1667, 0.1667, 0.3542], ["N", 0.3333, 0.5, 0.3542], ["N", 0.5, 0.8333, 0.3542], ["N", 0.5, 0.3333, 0.3542], ["N", 0.6667, 0.6667, 0.3542], ["N", 0.8333, 1.0, 0.3542], ["N", 0.6667, 0.1667, 0.3542], ["N", 0.8333, 0.5, 0.3542], ["N", 0.0, 0.8333, 0.3542], ["N", 1.0, 0.3333, 0.3542], ["H", 0.3333, 1.0, 0.333], ["H", 0.1667, 0.1667, 0.333], ["H", 0.3333, 0.5, 0.333], ["H", 0.5, 0.8333, 0.333], ["H", 0.6667, 0.6667, 0.333], ["H", 0.6667, 0.1667, 0.333], ["H", 0.8333, 0.5, 0.333], ["H", 0.0, 0.8333, 0.333], ["H", 1.0, 0.3333, 0.333], ["Ga", 0.0062, 0.5004, 0.0004], ["Ga", 0.1725, 0.8353, 0.999], ["Ga", 0.0025, 0.001, 0.0011], ["Ga", 0.1726, 0.3358, 0.9997], ["Ga", 0.3352, 0.6664, 0.0003], ["Ga", 0.3383, 0.1677, 0.9978], ["Ga", 0.4981, 0.4991, 0.0007], ["Ga", 0.6674, 0.8358, 0.0016], ["Ga", 0.5005, 0.9986, 0.0005], ["Ga", 0.6694, 0.3351, 0.0023], ["Ga", 0.8345, 0.6661, 0.0035], ["Ga", 0.8386, 0.1693, 0.0012], ["N", 0.1699, 0.6691, 0.0132], ["N", 0.3357, 0.0008, 0.0131], ["N", 0.1706, 0.1659, 0.0125], ["N", 0.3369, 0.5032, 0.0144], ["N", 0.501, 0.8338, 0.0139], ["N", 0.5026, 0.3349, 0.0134], ["N", 0.6669, 0.668, 0.0136], ["N", 0.836, 0.0005, 0.0135], ["N", 0.6681, 0.1666, 0.013], ["N", 0.8375, 0.4998, 0.0139], ["N", 0.0041, 0.8343, 0.0127], ["N", 0.0031, 0.3339, 0.0142], ["Ga", 0.1673, 0.6672, 0.0541], ["Ga", 0.3335, 0.0004, 0.0538], ["Ga", 0.168, 0.1673, 0.0537], ["Ga", 0.3335, 0.5004, 0.0545], ["Ga", 0.4995, 0.8331, 0.0546], ["Ga", 0.4995, 0.3331, 0.0542], ["Ga", 0.6657, 0.6664, 0.0546], ["Ga", 0.8339, 0.0002, 0.0546], ["Ga", 0.6667, 0.1662, 0.0544], ["Ga", 0.8344, 0.4994, 0.0548], ["Ga", 0.0018, 0.8342, 0.0543], ["Ga", 0.001, 0.3338, 0.0544], ["N", 0.0, 0.5, 0.0673], ["N", 0.1667, 0.8333, 0.0673], ["N", 0.0, 0.0, 0.0673], ["N", 0.1667, 0.3333, 0.0673], ["N", 0.3333, 0.6667, 0.0673], ["N", 0.3333, 0.1667, 0.0673], ["N", 0.5, 0.5, 0.0673], ["N", 0.6667, 0.8333, 0.0673], ["N", 0.5, 0.0, 0.0673], ["N", 0.6667, 0.3333, 0.0673], ["N", 0.8333, 0.6667, 0.0673], ["N", 0.8333, 0.1667, 0.0673], ["Ga", 0.0, 0.5, 0.108], ["Ga", 0.1667, 0.8333, 0.108], ["Ga", 0.0, 0.0, 0.108], ["Ga", 0.1667, 0.3333, 0.108], ["Ga", 0.3333, 0.6667, 0.108], ["Ga", 0.3333, 0.1667, 0.108], ["Ga", 0.5, 0.5, 0.108], ["Ga", 0.6667, 0.8333, 0.108], ["Ga", 0.5, 0.0, 0.108], ["Ga", 0.6667, 0.3333, 0.108], ["Ga", 0.8333, 0.6667, 0.108], ["Ga", 0.8333, 0.1667, 0.108], ["N", 0.1667, 0.6667, 0.1214], ["N", 0.3333, 1.0, 0.1214], ["N", 0.1667, 0.1667, 0.1214], ["N", 0.3333, 0.5, 0.1214], ["N", 0.5, 0.8333, 0.1214], ["N", 0.5, 0.3333, 0.1214], ["N", 0.6667, 0.6667, 0.1214], ["N", 0.8333, 1.0, 0.1214], ["N", 0.6667, 0.1667, 0.1214], ["N", 0.8333, 0.5, 0.1214], ["N", 0.0, 0.8333, 0.1214], ["N", 1.0, 0.3333, 0.1214], ["Ga", 0.1667, 0.6667, 0.1621], ["Ga", 0.3333, 1.0, 0.1621], ["Ga", 0.1667, 0.1667, 0.1621], ["Ga", 0.3333, 0.5, 0.1621], ["Ga", 0.5, 0.8333, 0.1621], ["Ga", 0.5, 0.3333, 0.1621], ["Ga", 0.6667, 0.6667, 0.1621], ["Ga", 0.8333, 1.0, 0.1621], ["Ga", 0.6667, 0.1667, 0.1621], ["Ga", 0.8333, 0.5, 0.1621], ["Ga", 0.0, 0.8333, 0.1621], ["Ga", 1.0, 0.3333, 0.1621], ["N", 0.0, 0.5, 0.1754], ["N", 0.1667, 0.8333, 0.1754], ["N", 0.0, 0.0, 0.1754], ["N", 0.1667, 0.3333, 0.1754], ["N", 0.3333, 0.6667, 0.1754], ["N", 0.3333, 0.1667, 0.1754], ["N", 0.5, 0.5, 0.1754], ["N", 0.6667, 0.8333, 0.1754], ["N", 0.5, 0.0, 0.1754], ["N", 0.6667, 0.3333, 0.1754], ["N", 0.8333, 0.6667, 0.1754], ["N", 0.8333, 0.1667, 0.1754], ["Ga", 0.0, 0.5, 0.2161], ["Ga", 0.1667, 0.8333, 0.2161], ["Ga", 0.0, 0.0, 0.2161], ["Ga", 0.1667, 0.3333, 0.2161], ["Ga", 0.3333, 0.6667, 0.2161], ["Ga", 0.3333, 0.1667, 0.2161], ["Ga", 0.5, 0.5, 0.2161], ["Ga", 0.6667, 0.8333, 0.2161], ["Ga", 0.5, 0.0, 0.2161], ["Ga", 0.6667, 0.3333, 0.2161], ["Ga", 0.8333, 0.6667, 0.2161], ["Ga", 0.8333, 0.1667, 0.2161], ["N", 0.1667, 0.6667, 0.2294], ["N", 0.3333, 1.0, 0.2294], ["N", 0.1667, 0.1667, 0.2294], ["N", 0.3333, 0.5, 0.2294], ["N", 0.5, 0.8333, 0.2294], ["N", 0.5, 0.3333, 0.2294], ["N", 0.6667, 0.6667, 0.2294], ["N", 0.8333, 1.0, 0.2294], ["N", 0.6667, 0.1667, 0.2294], ["N", 0.8333, 0.5, 0.2294], ["N", 0.0, 0.8333, 0.2294], ["N", 1.0, 0.3333, 0.2294], ["H", 0.3333, 1.0, 0.2506], ["H", 0.1667, 0.1667, 0.2506], ["H", 0.3333, 0.5, 0.2506], ["H", 0.5, 0.8333, 0.2506], ["H", 0.6667, 0.6667, 0.2506], ["H", 0.6667, 0.1667, 0.2506], ["H", 0.8333, 0.5, 0.2506], ["H", 0.0, 0.8333, 0.2506], ["H", 1.0, 0.3333, 0.2506], ["Al", 0.5241, 0.6991, 0.6478], ["Al", 0.8451, 0.4063, 0.7949], ["N", 0.7793, 0.3868, 0.6707], ["Al", 0.3202, 0.5208, 0.8475], ["N", 0.4516, 0.4712, 0.8475], ["Si", 0.0002, 0.6604, 0.6339], ["Al", 0.9451, 0.659, 0.7379], ["O", 0.7203, 0.5594, 0.8685], ["Al", 0.0449, 0.4606, 0.8901], ["Al", 0.4857, 0.9462, 0.6842], ["Al", 0.4317, 0.0524, 0.8478], ["N", 0.6737, 0.1668, 0.9106], ["N", 0.103, 0.4712, 0.6697], ["N", 0.8409, 0.1685, 0.9606], ["N", 0.1691, 0.668, 0.7662], ["O", 0.1144, 0.9534, 0.6764], ["N", 0.631, 0.3107, 0.6248], ["N", 0.8327, 0.724, 0.7196], ["Al", 0.8402, 0.1948, 0.8967], ["Al", 0.9611, 0.4992, 0.6832], ["Al", 0.0142, 0.3347, 0.9494], ["Si", 0.3749, 0.0621, 0.7875], ["Al", 0.689, 0.6264, 0.6957], ["Al", 0.1684, 0.6681, 0.945], ["N", 0.8127, 0.8646, 0.77], ["N", 0.6715, 0.9177, 0.8151], ["Al", 0.8056, 0.3255, 0.6367], ["Al", 0.1106, 0.231, 0.7073], ["N", 0.3707, 0.1703, 0.9591], ["Al", 0.638, 0.6164, 0.8463], ["Al", 0.3356, 0.6725, 0.8933], ["Al", 0.5875, 0.068, 0.7408], ["O", 0.2404, 0.984, 0.8566], ["Al", 0.1675, 0.0837, 0.6503], ["Al", 0.4295, 0.3402, 0.8727], ["N", 0.7442, 0.6816, 0.816], ["Si", 0.7376, 0.5667, 0.7917], ["N", 0.4918, 0.9976, 0.6234], ["Al", 0.0346, 0.7238, 0.8952], ["N", 0.499, 0.5029, 0.9597], ["N", 0.6831, 0.2327, 0.7206], ["Al", 0.8321, 0.0044, 0.947], ["Al", 0.1767, 0.3231, 0.8934], ["O", 0.6445, 0.5539, 0.7647], ["Al", 0.9775, 0.3697, 0.8391], ["Al", 0.663, 0.0812, 0.8233], ["Al", 0.1085, 0.5118, 0.7429], ["Si", 0.4313, 0.4584, 0.6967], ["O", 0.0179, 0.9563, 0.8254], ["N", 0.5683, 0.4119, 0.6878], ["O", 0.0128, 0.739, 0.8596], ["O", 0.2753, 0.6155, 0.7204], ["N", 0.3086, 0.8028, 0.6741], ["N", 0.1576, 0.784, 0.6211], ["Al", 0.0071, 0.9009, 0.7111], ["N", 0.873, 0.5774, 0.9132], ["N", 0.4159, 0.0133, 0.7566], ["N", 0.2559, 0.2116, 0.8891], ["Al", 0.5278, 0.9908, 0.8968], ["O", 0.9583, 0.5103, 0.7213], ["O", 0.6876, 0.3401, 0.9599], ["N", 0.6781, 0.8368, 0.6207], ["N", 0.5192, 0.1273, 0.6729], ["N", 0.5664, 0.0025, 0.8595], ["O", 0.521, 0.91, 0.7181], ["Al", 0.6697, 0.9062, 0.7771], ["Al", 0.5684, 0.2365, 0.8939], ["N", 0.3928, 0.0502, 0.905], ["Al", 0.4599, 0.725, 0.7277], ["Si", 0.717, 0.5487, 0.9009], ["N", 0.3661, 0.5223, 0.6671], ["O", 0.8063, 0.6408, 0.9643], ["N", 0.3405, 0.1912, 0.8], ["N", 0.8591, 0.6682, 0.6204], ["Al", 0.6649, 0.6653, 0.952], ["N", 0.3298, 0.141, 0.6291], ["O", 0.3137, 0.5027, 0.9089], ["O", 0.5484, 0.7595, 0.7588], ["N", 0.0061, 0.5056, 0.9599], ["Si", 0.1913, 0.3967, 0.6562], ["N", 0.8213, 0.1635, 0.6274], ["Al", 0.1461, 0.0922, 0.7978], ["N", 0.6615, 0.8345, 0.9596], ["Si", 0.0903, 0.8653, 0.8384], ["N", 0.9449, 0.3665, 0.7677], ["N", 0.1784, 0.3608, 0.9618], ["N", 0.5056, 0.2377, 0.8585], ["N", 0.1826, 0.8444, 0.9578], ["Al", 0.6545, 0.9833, 0.6342], ["N", 0.5009, 0.0872, 0.8121], ["N", 0.6861, 0.4041, 0.805], ["N", 0.6661, 0.6454, 0.6581], ["O", 0.0093, 0.5204, 0.8169], ["Al", 0.8292, 0.8648, 0.8087], ["N", 0.9994, 0.665, 0.6688], ["O", 0.011, 0.0274, 0.6249], ["O", 0.8816, 0.3405, 0.8714], ["O", 0.8049, 0.0009, 0.9095], ["Al", 0.923, 0.0328, 0.7536], ["N", 0.1419, 0.8173, 0.8093], ["Al", 0.6743, 0.823, 0.8993], ["N", 0.9042, 0.6072, 0.7769], ["O", 0.1393, 0.3423, 0.6221], ["N", 0.1166, 0.2195, 0.6666], ["Al", 0.1498, 0.813, 0.685], ["Si", 0.4843, 0.1456, 0.638], ["N", 0.5663, 0.3899, 0.9094], ["Al", 0.8495, 0.5142, 0.9487], ["Al", 0.5159, 0.2815, 0.8186], ["Al", 0.6725, 0.4716, 0.6522], ["Al", 0.3332, 0.5023, 0.9468], ["Si", 0.0643, 0.6542, 0.7931], ["Al", 0.3252, 0.8194, 0.6352], ["Al", 0.2622, 0.6168, 0.6834], ["Si", 0.9044, 0.2092, 0.7839], ["Si", 0.504, 0.8316, 0.9482], ["Al", 0.7894, 0.7715, 0.6342], ["N", 0.3762, 0.6982, 0.8561], ["N", 0.5049, 0.8224, 0.9117], ["Al", 0.8633, 0.3028, 0.7331], ["Si", 0.6291, 0.2814, 0.6916], ["O", 0.6586, 0.7777, 0.8645], ["N", 0.1131, 0.819, 0.7234], ["O", 0.0338, 0.3289, 0.7218], ["N", 0.1881, 0.9277, 0.7868], ["N", 0.3468, 0.6823, 0.9585], ["Al", 0.3594, 0.0128, 0.9446], ["O", 0.2947, 0.337, 0.7114], ["O", 0.6926, 0.6828, 0.9152], ["Al", 0.6783, 0.1692, 0.9489], ["O", 0.9708, 0.9735, 0.9596], ["N", 0.5361, 0.6193, 0.7133], ["Si", 0.2389, 0.0475, 0.8907], ["O", 0.5794, 0.8779, 0.6647], ["Al", 0.6886, 0.7069, 0.7479], ["N", 0.1561, 0.6461, 0.9051], ["N", 0.0107, 0.057, 0.7215], ["N", 0.1397, 0.4091, 0.8605], ["N", 0.7593, 0.0881, 0.7609], ["Al", 0.0727, 0.9129, 0.9426], ["Al", 0.4959, 0.3419, 0.9454], ["Al", 0.5509, 0.8333, 0.8458], ["N", 0.8405, 0.2373, 0.8154], ["Al", 0.2358, 0.8547, 0.7531], ["N", 0.5127, 0.9912, 0.9588], ["O", 0.3778, 0.6957, 0.6236], ["N", 0.0161, 0.3058, 0.9117], ["Al", 0.9914, 0.1734, 0.6363], ["N", 0.0169, 0.1441, 0.7848], ["N", 0.0948, 0.9123, 0.9061], ["O", 0.9514, 0.4886, 0.6216]]}, "structure_after_r2scan": {"lattice_angstrom": [[9.567, 5.524, 0.0], [-9.567, 5.524, 0.0], [0.0, 0.0, 48.078]], "sites_fractional": [["Ga", 0.996, 0.4972, 0.5823], ["Ga", 0.1654, 0.8287, 0.5834], ["Ga", 0.0022, 0.0005, 0.5834], ["Ga", 0.1691, 0.3388, 0.5828], ["Ga", 0.3388, 0.6669, 0.584], ["Ga", 0.3307, 0.1628, 0.5881], ["Ga", 0.5028, 0.4998, 0.5881], ["Ga", 0.6677, 0.8296, 0.5815], ["Ga", 0.4958, 0.9981, 0.5827], ["Ga", 0.6559, 0.3299, 0.5841], ["Ga", 0.8347, 0.6624, 0.5814], ["Ga", 0.8293, 0.1642, 0.5839], ["N", 0.1673, 0.6596, 0.5698], ["N", 0.3297, 0.9989, 0.5704], ["N", 0.1686, 0.169, 0.572], ["N", 0.3355, 0.5009, 0.5709], ["N", 0.5009, 0.8339, 0.5694], ["N", 0.4914, 0.3281, 0.571], ["N", 0.6682, 0.6637, 0.5692], ["N", 0.8369, 0.0027, 0.5702], ["N", 0.6651, 0.1659, 0.5705], ["N", 0.8275, 0.4921, 0.5692], ["N", 0.0023, 0.836, 0.5697], ["N", 0.997, 0.3302, 0.5707], ["Ga", 0.1673, 0.6658, 0.5296], ["Ga", 0.3328, 0.0008, 0.5301], ["Ga", 0.1683, 0.167, 0.5304], ["Ga", 0.3348, 0.5008, 0.5301], ["Ga", 0.4997, 0.8335, 0.5293], ["Ga", 0.4982, 0.3328, 0.5306], ["Ga", 0.6659, 0.6651, 0.5294], ["Ga", 0.8342, 0.0007, 0.5295], ["Ga", 0.6665, 0.167, 0.5298], ["Ga", 0.8318, 0.4984, 0.5291], ["Ga", 0.0006, 0.8341, 0.5294], ["Ga", 0.9995, 0.3329, 0.5297], ["N", 0.0, 0.5, 0.5163], ["N", 0.1667, 0.8333, 0.5163], ["N", 0.0, 0.0, 0.5163], ["N", 0.1667, 0.3333, 0.5163], ["N", 0.3333, 0.6667, 0.5163], ["N", 0.3333, 0.1667, 0.5163], ["N", 0.5, 0.5, 0.5163], ["N", 0.6667, 0.8333, 0.5163], ["N", 0.5, 0.0, 0.5163], ["N", 0.6667, 0.3333, 0.5163], ["N", 0.8333, 0.6667, 0.5163], ["N", 0.8333, 0.1667, 0.5163], ["Ga", 0.0, 0.5, 0.4755], ["Ga", 0.1667, 0.8333, 0.4755], ["Ga", 0.0, 0.0, 0.4755], ["Ga", 0.1667, 0.3333, 0.4755], ["Ga", 0.3333, 0.6667, 0.4755], ["Ga", 0.3333, 0.1667, 0.4755], ["Ga", 0.5, 0.5, 0.4755], ["Ga", 0.6667, 0.8333, 0.4755], ["Ga", 0.5, 0.0, 0.4755], ["Ga", 0.6667, 0.3333, 0.4755], ["Ga", 0.8333, 0.6667, 0.4755], ["Ga", 0.8333, 0.1667, 0.4755], ["N", 0.1667, 0.6667, 0.4622], ["N", 0.3333, 1.0, 0.4622], ["N", 0.1667, 0.1667, 0.4622], ["N", 0.3333, 0.5, 0.4622], ["N", 0.5, 0.8333, 0.4622], ["N", 0.5, 0.3333, 0.4622], ["N", 0.6667, 0.6667, 0.4622], ["N", 0.8333, 1.0, 0.4622], ["N", 0.6667, 0.1667, 0.4622], ["N", 0.8333, 0.5, 0.4622], ["N", 0.0, 0.8333, 0.4622], ["N", 1.0, 0.3333, 0.4622], ["Ga", 0.1667, 0.6667, 0.4215], ["Ga", 0.3333, 1.0, 0.4215], ["Ga", 0.1667, 0.1667, 0.4215], ["Ga", 0.3333, 0.5, 0.4215], ["Ga", 0.5, 0.8333, 0.4215], ["Ga", 0.5, 0.3333, 0.4215], ["Ga", 0.6667, 0.6667, 0.4215], ["Ga", 0.8333, 1.0, 0.4215], ["Ga", 0.6667, 0.1667, 0.4215], ["Ga", 0.8333, 0.5, 0.4215], ["Ga", 0.0, 0.8333, 0.4215], ["Ga", 1.0, 0.3333, 0.4215], ["N", 0.0, 0.5, 0.4082], ["N", 0.1667, 0.8333, 0.4082], ["N", 0.0, 0.0, 0.4082], ["N", 0.1667, 0.3333, 0.4082], ["N", 0.3333, 0.6667, 0.4082], ["N", 0.3333, 0.1667, 0.4082], ["N", 0.5, 0.5, 0.4082], ["N", 0.6667, 0.8333, 0.4082], ["N", 0.5, 0.0, 0.4082], ["N", 0.6667, 0.3333, 0.4082], ["N", 0.8333, 0.6667, 0.4082], ["N", 0.8333, 0.1667, 0.4082], ["Ga", 0.0, 0.5, 0.3675], ["Ga", 0.1667, 0.8333, 0.3675], ["Ga", 0.0, 0.0, 0.3675], ["Ga", 0.1667, 0.3333, 0.3675], ["Ga", 0.3333, 0.6667, 0.3675], ["Ga", 0.3333, 0.1667, 0.3675], ["Ga", 0.5, 0.5, 0.3675], ["Ga", 0.6667, 0.8333, 0.3675], ["Ga", 0.5, 0.0, 0.3675], ["Ga", 0.6667, 0.3333, 0.3675], ["Ga", 0.8333, 0.6667, 0.3675], ["Ga", 0.8333, 0.1667, 0.3675], ["N", 0.1667, 0.6667, 0.3542], ["N", 0.3333, 1.0, 0.3542], ["N", 0.1667, 0.1667, 0.3542], ["N", 0.3333, 0.5, 0.3542], ["N", 0.5, 0.8333, 0.3542], ["N", 0.5, 0.3333, 0.3542], ["N", 0.6667, 0.6667, 0.3542], ["N", 0.8333, 1.0, 0.3542], ["N", 0.6667, 0.1667, 0.3542], ["N", 0.8333, 0.5, 0.3542], ["N", 0.0, 0.8333, 0.3542], ["N", 1.0, 0.3333, 0.3542], ["H", 0.3333, 1.0, 0.333], ["H", 0.1667, 0.1667, 0.333], ["H", 0.3333, 0.5, 0.333], ["H", 0.5, 0.8333, 0.333], ["H", 0.6667, 0.6667, 0.333], ["H", 0.6667, 0.1667, 0.333], ["H", 0.8333, 0.5, 0.333], ["H", 0.0, 0.8333, 0.333], ["H", 1.0, 0.3333, 0.333], ["Ga", 0.0038, 0.5014, 0.9998], ["Ga", 0.1708, 0.8367, 0.9986], ["Ga", 0.0002, 0.0009, 0.0007], ["Ga", 0.1697, 0.3365, 0.9993], ["Ga", 0.3331, 0.6678, 0.0001], ["Ga", 0.3368, 0.1688, 0.9979], ["Ga", 0.4952, 0.4998, 0.0007], ["Ga", 0.6653, 0.8367, 0.0014], ["Ga", 0.4992, 0.9998, 0.0003], ["Ga", 0.6698, 0.3356, 0.0018], ["Ga", 0.8316, 0.6655, 0.0032], ["Ga", 0.8367, 0.1694, 0.0007], ["N", 0.1682, 0.6701, 0.013], ["N", 0.3344, 0.0017, 0.0131], ["N", 0.1683, 0.1664, 0.0123], ["N", 0.334, 0.5037, 0.0143], ["N", 0.4992, 0.8346, 0.0138], ["N", 0.5026, 0.3363, 0.0131], ["N", 0.6647, 0.6688, 0.0136], ["N", 0.8345, 0.0008, 0.0134], ["N", 0.6667, 0.1665, 0.0131], ["N", 0.8365, 0.5009, 0.0141], ["N", 0.0018, 0.8343, 0.0125], ["N", 0.001, 0.3347, 0.0139], ["Ga", 0.1669, 0.6673, 0.0539], ["Ga", 0.3334, 0.0004, 0.0538], ["Ga", 0.1676, 0.1673, 0.0535], ["Ga", 0.333, 0.5005, 0.0545], ["Ga", 0.4993, 0.8333, 0.0545], ["Ga", 0.4997, 0.3334, 0.0541], ["Ga", 0.6655, 0.6666, 0.0546], ["Ga", 0.8337, 0.0004, 0.0545], ["Ga", 0.6665, 0.1662, 0.0543], ["Ga", 0.8343, 0.4996, 0.0547], ["Ga", 0.0014, 0.8341, 0.0541], ["Ga", 0.0006, 0.3339, 0.0542], ["N", 0.0, 0.5, 0.0673], ["N", 0.1667, 0.8333, 0.0673], ["N", 0.0, 0.0, 0.0673], ["N", 0.1667, 0.3333, 0.0673], ["N", 0.3333, 0.6667, 0.0673], ["N", 0.3333, 0.1667, 0.0673], ["N", 0.5, 0.5, 0.0673], ["N", 0.6667, 0.8333, 0.0673], ["N", 0.5, 0.0, 0.0673], ["N", 0.6667, 0.3333, 0.0673], ["N", 0.8333, 0.6667, 0.0673], ["N", 0.8333, 0.1667, 0.0673], ["Ga", 0.0, 0.5, 0.108], ["Ga", 0.1667, 0.8333, 0.108], ["Ga", 0.0, 0.0, 0.108], ["Ga", 0.1667, 0.3333, 0.108], ["Ga", 0.3333, 0.6667, 0.108], ["Ga", 0.3333, 0.1667, 0.108], ["Ga", 0.5, 0.5, 0.108], ["Ga", 0.6667, 0.8333, 0.108], ["Ga", 0.5, 0.0, 0.108], ["Ga", 0.6667, 0.3333, 0.108], ["Ga", 0.8333, 0.6667, 0.108], ["Ga", 0.8333, 0.1667, 0.108], ["N", 0.1667, 0.6667, 0.1214], ["N", 0.3333, 1.0, 0.1214], ["N", 0.1667, 0.1667, 0.1214], ["N", 0.3333, 0.5, 0.1214], ["N", 0.5, 0.8333, 0.1214], ["N", 0.5, 0.3333, 0.1214], ["N", 0.6667, 0.6667, 0.1214], ["N", 0.8333, 1.0, 0.1214], ["N", 0.6667, 0.1667, 0.1214], ["N", 0.8333, 0.5, 0.1214], ["N", 0.0, 0.8333, 0.1214], ["N", 1.0, 0.3333, 0.1214], ["Ga", 0.1667, 0.6667, 0.1621], ["Ga", 0.3333, 1.0, 0.1621], ["Ga", 0.1667, 0.1667, 0.1621], ["Ga", 0.3333, 0.5, 0.1621], ["Ga", 0.5, 0.8333, 0.1621], ["Ga", 0.5, 0.3333, 0.1621], ["Ga", 0.6667, 0.6667, 0.1621], ["Ga", 0.8333, 1.0, 0.1621], ["Ga", 0.6667, 0.1667, 0.1621], ["Ga", 0.8333, 0.5, 0.1621], ["Ga", 0.0, 0.8333, 0.1621], ["Ga", 1.0, 0.3333, 0.1621], ["N", 0.0, 0.5, 0.1754], ["N", 0.1667, 0.8333, 0.1754], ["N", 0.0, 0.0, 0.1754], ["N", 0.1667, 0.3333, 0.1754], ["N", 0.3333, 0.6667, 0.1754], ["N", 0.3333, 0.1667, 0.1754], ["N", 0.5, 0.5, 0.1754], ["N", 0.6667, 0.8333, 0.1754], ["N", 0.5, 0.0, 0.1754], ["N", 0.6667, 0.3333, 0.1754], ["N", 0.8333, 0.6667, 0.1754], ["N", 0.8333, 0.1667, 0.1754], ["Ga", 0.0, 0.5, 0.2161], ["Ga", 0.1667, 0.8333, 0.2161], ["Ga", 0.0, 0.0, 0.2161], ["Ga", 0.1667, 0.3333, 0.2161], ["Ga", 0.3333, 0.6667, 0.2161], ["Ga", 0.3333, 0.1667, 0.2161], ["Ga", 0.5, 0.5, 0.2161], ["Ga", 0.6667, 0.8333, 0.2161], ["Ga", 0.5, 0.0, 0.2161], ["Ga", 0.6667, 0.3333, 0.2161], ["Ga", 0.8333, 0.6667, 0.2161], ["Ga", 0.8333, 0.1667, 0.2161], ["N", 0.1667, 0.6667, 0.2294], ["N", 0.3333, 1.0, 0.2294], ["N", 0.1667, 0.1667, 0.2294], ["N", 0.3333, 0.5, 0.2294], ["N", 0.5, 0.8333, 0.2294], ["N", 0.5, 0.3333, 0.2294], ["N", 0.6667, 0.6667, 0.2294], ["N", 0.8333, 1.0, 0.2294], ["N", 0.6667, 0.1667, 0.2294], ["N", 0.8333, 0.5, 0.2294], ["N", 0.0, 0.8333, 0.2294], ["N", 1.0, 0.3333, 0.2294], ["H", 0.3333, 1.0, 0.2506], ["H", 0.1667, 0.1667, 0.2506], ["H", 0.3333, 0.5, 0.2506], ["H", 0.5, 0.8333, 0.2506], ["H", 0.6667, 0.6667, 0.2506], ["H", 0.6667, 0.1667, 0.2506], ["H", 0.8333, 0.5, 0.2506], ["H", 0.0, 0.8333, 0.2506], ["H", 1.0, 0.3333, 0.2506], ["Al", 0.5239, 0.6907, 0.6457], ["Al", 0.8495, 0.4078, 0.7933], ["N", 0.781, 0.3859, 0.6704], ["Al", 0.3132, 0.53, 0.8458], ["N", 0.4418, 0.4773, 0.8446], ["Si", 0.001, 0.6605, 0.6337], ["Al", 0.9453, 0.6577, 0.7371], ["O", 0.7081, 0.5545, 0.869], ["Al", 0.0419, 0.4648, 0.8893], ["Al", 0.4884, 0.945, 0.6837], ["Al", 0.4329, 0.0525, 0.8467], ["N", 0.6695, 0.1708, 0.9101], ["N", 0.1052, 0.4711, 0.6693], ["N", 0.8394, 0.1674, 0.9602], ["N", 0.1735, 0.6664, 0.7658], ["O", 0.1152, 0.9532, 0.6764], ["N", 0.6315, 0.3068, 0.6246], ["N", 0.8326, 0.7216, 0.7199], ["Al", 0.8349, 0.2016, 0.8954], ["Al", 0.9632, 0.4991, 0.6823], ["Al", 0.01, 0.3352, 0.9486], ["Si", 0.3742, 0.0574, 0.7866], ["Al", 0.6907, 0.6239, 0.6956], ["Al", 0.1641, 0.6704, 0.9444], ["N", 0.8109, 0.8597, 0.7699], ["N", 0.6722, 0.915, 0.8152], ["Al", 0.8051, 0.3243, 0.6363], ["Al", 0.1118, 0.229, 0.707], ["N", 0.3667, 0.1725, 0.9591], ["Al", 0.6327, 0.6142, 0.8456], ["Al", 0.332, 0.676, 0.8928], ["Al", 0.5905, 0.0675, 0.7404], ["O", 0.2409, 0.9833, 0.8563], ["Al", 0.1687, 0.0831, 0.6501], ["Al", 0.3985, 0.3215, 0.863], ["N", 0.7481, 0.6793, 0.8167], ["Si", 0.7404, 0.5663, 0.7916], ["N", 0.4926, 0.9962, 0.6232], ["Al", 0.0328, 0.7268, 0.8945], ["N", 0.4903, 0.5064, 0.9599], ["N", 0.6865, 0.2328, 0.7204], ["Al", 0.8285, 0.0035, 0.9462], ["Al", 0.1744, 0.329, 0.8925], ["O", 0.6431, 0.5522, 0.7655], ["Al", 0.9746, 0.3723, 0.8383], ["Al", 0.6669, 0.0804, 0.8221], ["Al", 0.1136, 0.5115, 0.7419], ["Si", 0.4324, 0.457, 0.6966], ["O", 0.0188, 0.9559, 0.8248], ["N", 0.5694, 0.4111, 0.6875], ["O", 0.0122, 0.7399, 0.859], ["O", 0.2783, 0.6155, 0.7199], ["N", 0.3098, 0.8029, 0.674], ["N", 0.159, 0.7836, 0.621], ["Al", 0.0067, 0.8988, 0.7106], ["N", 0.8741, 0.5874, 0.9132], ["N", 0.4166, 0.0112, 0.7561], ["N", 0.2478, 0.2114, 0.8862], ["Al", 0.5272, 0.9962, 0.8962], ["O", 0.9605, 0.5097, 0.7209], ["O", 0.6993, 0.3383, 0.9616], ["N", 0.6807, 0.8364, 0.6205], ["N", 0.5216, 0.1263, 0.6728], ["N", 0.5686, 0.0055, 0.8592], ["O", 0.5242, 0.9094, 0.7179], ["Al", 0.6685, 0.9015, 0.777], ["Al", 0.5608, 0.2439, 0.8936], ["N", 0.3901, 0.0556, 0.9047], ["Al", 0.4621, 0.7241, 0.7273], ["Si", 0.7136, 0.5507, 0.9013], ["N", 0.3673, 0.5208, 0.6672], ["O", 0.7968, 0.6356, 0.9644], ["N", 0.3415, 0.1874, 0.8], ["N", 0.86, 0.6675, 0.6203], ["Al", 0.6593, 0.665, 0.9517], ["N", 0.3303, 0.1377, 0.6289], ["O", 0.3082, 0.5062, 0.909], ["O", 0.5456, 0.7557, 0.759], ["N", 0.0041, 0.5077, 0.9594], ["Si", 0.1925, 0.3956, 0.656], ["N", 0.8217, 0.1623, 0.6273], ["Al", 0.1464, 0.0888, 0.7961], ["N", 0.6567, 0.835, 0.9596], ["Si", 0.09, 0.8641, 0.8374], ["N", 0.9463, 0.3642, 0.767], ["N", 0.1744, 0.362, 0.9614], ["N", 0.5016, 0.2384, 0.8572], ["N", 0.1805, 0.8475, 0.9574], ["Al", 0.6551, 0.9805, 0.6341], ["N", 0.5035, 0.0853, 0.8112], ["N", 0.691, 0.403, 0.8041], ["N", 0.6693, 0.6473, 0.6586], ["O", 0.0121, 0.5212, 0.8161], ["Al", 0.8285, 0.861, 0.8083], ["N", 0.0012, 0.6651, 0.6686], ["O", 0.0138, 0.0284, 0.6246], ["O", 0.8787, 0.3469, 0.8705], ["O", 0.7995, 0.9992, 0.9092], ["Al", 0.9198, 0.0281, 0.7532], ["N", 0.1441, 0.8166, 0.8087], ["Al", 0.6695, 0.8238, 0.8986], ["N", 0.9064, 0.6063, 0.7763], ["O", 0.1401, 0.3411, 0.6222], ["N", 0.1176, 0.2185, 0.6665], ["Al", 0.1515, 0.8133, 0.6844], ["Si", 0.4857, 0.1438, 0.6379], ["N", 0.5785, 0.3946, 0.9131], ["Al", 0.8437, 0.512, 0.948], ["Al", 0.5228, 0.2746, 0.816], ["Al", 0.6687, 0.4717, 0.6506], ["Al", 0.3271, 0.5071, 0.9466], ["Si", 0.0673, 0.6542, 0.7922], ["Al", 0.3267, 0.8184, 0.635], ["Al", 0.2659, 0.617, 0.6827], ["Si", 0.9051, 0.2071, 0.783], ["Si", 0.5006, 0.8342, 0.9479], ["Al", 0.7904, 0.7704, 0.6342], ["N", 0.372, 0.7052, 0.8559], ["N", 0.5008, 0.8256, 0.9116], ["Al", 0.8683, 0.3095, 0.7319], ["Si", 0.6317, 0.2818, 0.6911], ["O", 0.6513, 0.7739, 0.8643], ["N", 0.1131, 0.8164, 0.723], ["O", 0.0373, 0.3297, 0.7213], ["N", 0.1885, 0.9253, 0.786], ["N", 0.3431, 0.6855, 0.9585], ["Al", 0.357, 0.0167, 0.944], ["O", 0.2963, 0.3348, 0.7113], ["O", 0.6877, 0.6853, 0.9152], ["Al", 0.6783, 0.1718, 0.9483], ["O", 0.9654, 0.9703, 0.9593], ["N", 0.5379, 0.617, 0.7137], ["Si", 0.2361, 0.0484, 0.8896], ["O", 0.579, 0.8752, 0.6643], ["Al", 0.6858, 0.7015, 0.7473], ["N", 0.1537, 0.6496, 0.9047], ["N", 0.0076, 0.0538, 0.7211], ["N", 0.1366, 0.4141, 0.8602], ["N", 0.7582, 0.083, 0.7613], ["Al", 0.0664, 0.9098, 0.9418], ["Al", 0.4782, 0.3443, 0.9447], ["Al", 0.5496, 0.8348, 0.8454], ["N", 0.8437, 0.2365, 0.815], ["Al", 0.2367, 0.8517, 0.7521], ["N", 0.5103, 0.9937, 0.9586], ["O", 0.3787, 0.6954, 0.6233], ["N", 0.0111, 0.308, 0.9108], ["Al", 0.9923, 0.1728, 0.6361], ["N", 0.0181, 0.1424, 0.7839], ["N", 0.0933, 0.9152, 0.9055], ["O", 0.9516, 0.4881, 0.6214]]}, "definitions": "The barrier for holes is the channel's valence edge less the insulator's, and that for electrons is the insulator's conduction edge less the channel's. By our own rule, the glass's valence edge passes over one filled level for every 20 anions, which in oxides usually puts it 0.2 to 0.7 eV under the highest, and with nitrogen can put it further. Its conduction edge passes over up to as many empty levels that are spread over fewer than ten atoms.", "run_times": ["r²SCAN and HSE06 on the channel's crystal (4 atoms): 11 s on 16 vCPUs (Intel Xeon).", "melt, quench and vibrations of the glass with PET-MAD, 6 runs (131 atoms): 1,709 to 1,812 s each on 4 vCPUs (Intel Xeon).", "r²SCAN relaxation of the glass in the DFT code, 6 runs (131 atoms): 104 to 210 s each on 16 vCPUs (AMD EPYC, Intel Xeon).", "levels of the glass in the DFT code, once with HSE06 and twice with dielectric-dependent PBE0, 6 runs (131 atoms): 132 to 283 s each on 16 vCPUs (AMD EPYC).", "melt and quench of the insulator on the channel with PET-MAD, 10 runs (319 atoms): 849 to 1,634 s each on 16 vCPUs (AMD EPYC, Intel Xeon).", "r²SCAN relaxation of the stack in the DFT code, 10 runs (409 atoms): 295 to 2,031 s each on 16 vCPUs (AMD EPYC, Intel Xeon)."]}